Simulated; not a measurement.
{"formula": "SnTe", "space_group": "Fm-3m", "property": "the gap, split-off energies, and Rashba and valley splittings of an insulator", "method": {"name": "a study of the band edges with spin–orbit coupling, starting from the crystal as relaxed in r²SCAN", "program": "dft", "settings": {"functional": "r2SCAN"}, "run_in": "r²SCAN with spin–orbit coupling", "as_run": ["The DFT code calculated the crystal again in r²SCAN with spin–orbit coupling, self-consistently and with no atom moved."], "in_general": "The DFT code finds the band edges self-consistently with spin–orbit coupling, on the ground state's structure. A Rashba or other linear coefficient is half the slope at which the spins' branches part, from where time reversal joins them. In r²SCAN, split-off energies lie typically 5% under the measurements in Carrier and Wei (arXiv:cond-mat/0403409). One giant Rashba splitting matches Sakano's photoemission (arXiv:1205.3005). The gaps are too narrow. The DFT code gives the levels and spins. Our own scripts take their differences and slopes, and take the crystal field out of a split-off energy by Hopfield's model."}, "notes": ["The DFT code calculated the crystal again in r²SCAN with spin–orbit coupling, self-consistently and with no atom moved.", "The crystal has an inversion, which with time reversal keeps every level twofold, so no band's spins are split."], "structure": {"cell": {"a": 6.37}, "sites": [["Sn", "4a", 0, 0, 0], ["Te", "4b", 0.5, 0.5, 0.5]], "relaxed_in": "r²SCAN", "starting_structure": "a measured one from the Crystallography Open Database"}, "values": {"band_gap_with_spin–orbit_coupling_in_r²SCAN_in_eV": 0.1, "split-off_energy_of_the_valence_edge_in_r²SCAN_in_eV": null, "spin_splitting_at_the_valence_edge_in_r²SCAN_in_meV": 0, "linear_coefficient_of_the_valence_edge's_spin_splitting_in_r²SCAN_in_eV_Å": 0, "share_of_Rashba's_pattern_in_the_valence_edge's_spins_in_r²SCAN_in_%": 0, "share_of_the_valence_edge's_spins_on_one_axis_in_r²SCAN_in_%": null, "overall_share_of_the_valence_edge's_spins_on_one_axis_in_r²SCAN_in_%": null, "split-off_energy_of_the_conduction_edge_in_r²SCAN_in_eV": null, "spin_splitting_at_the_conduction_edge_in_r²SCAN_in_meV": 0, "linear_coefficient_of_the_conduction_edge's_spin_splitting_in_r²SCAN_in_eV_Å": 0, "share_of_Rashba's_pattern_in_the_conduction_edge's_spins_in_r²SCAN_in_%": 0, "share_of_the_conduction_edge's_spins_on_one_axis_in_r²SCAN_in_%": null, "overall_share_of_the_conduction_edge's_spins_on_one_axis_in_r²SCAN_in_%": null, "valley_splitting_of_the_valence_edge_in_r²SCAN_in_meV": 0}, "notes_on_the_results": {"notes": ["Band gap with the coupling: 0.10 eV, direct, at L, against 0.13 eV without it.", "Without the coupling, the conduction edge at L has three levels within 196 meV. With it, the second pair of levels there lies 295 meV higher than the first, and the third 453 meV higher. The closest fit to one threefold level has a split-off energy of 336 meV. That doesn't count as a value, since the coupling may have carried them past the other edge.", "Without the coupling, the valence edge isn't a threefold level that lies clear of the other bands, so it gets no split-off energy."]}, "run_times": {"this_calculation": ["r²SCAN+SOC single point with band energies (2 atoms, 6×6×6 k-mesh, with a search for the band edges over many further k-points): 13 s on 4 vCPUs (Intel Xeon)."]}}